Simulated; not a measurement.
{"formula": "Ag2GaAlS4", "space_group": "I-4", "property": "point defect", "of": {"defect": "S vacancy"}, "method": {"name": "HSE06 supercell at one k-point, with the atoms held where r²SCAN left them after a search in PBEsol, and corrected for its size", "program": "VASP 6.6.1, with our DFT code for the band gap and the permittivities, and pydefect 0.10.1 for the correction", "known_error": "Seven anion vacancies' levels were 0.5 eV from measured ones on average."}, "notes": ["Charges from +2 to −2 were calculated, in a supercell of 48 atoms whose images lie 10.5 Å apart. There, at one mean-value k-point, away from Γ, VASP relaxed 13 defect structures with PBEsol, and then, with r²SCAN, the best at each charge that the defect held. A relaxation stops, often at its first step in the second functional, once it is predicted to gain under 4 meV more in the first or 8 meV in the second, and that gain is counted. One that runs out of steps may have up to 50 meV left. The size correction (after Kumagai and Oba) uses a static permittivity of 8.2 to 8.3 by axis.", "Only the nearest neighbours are listed, so longer bonds may be left out.", "The remaining notes are on the crystal's structure and ground state.", "r²SCAN puts Cu's and Ag's filled d levels too high, so such a compound's gap is typically 0.6 to 1.1 eV too narrow, and can close."], "caution": "Some of these results are doubtful; see the notes after them.", "values": {"host_band_gap_eV": 2.71, "stable_charges": [2, 0, -1], "transition_levels": [{"charges": "+2/0", "above_valence_band_eV": 0.96, "below_conduction_band_eV": 1.75}, {"charges": "0/-1", "above_valence_band_eV": 2.21, "below_conduction_band_eV": 0.49}]}, "structure": {"cell": {"a": 5.745, "c": 10.36}, "sites": [["Ag", "2a", 0, 0, 0], ["Ag", "2c", 0, 0.5, 0.25], ["Ga", "2b", 0, 0, 0.5], ["Al", "2d", 0, 0.5, 0.75], ["S", "8g", 0.2078, 0.2514, 0.6262]], "relaxed_in": "r²SCAN", "starting_structure": "a calculated one from the Open Quantum Materials Database"}, "ground_state": {"method": "r²SCAN", "program": "our DFT code", "energy_above_hull_meV_per_atom": 1, "magnetic_order": "none"}, "notes_on_the_results": {"notes": ["VASP then ran HSE06 on five of the defect's structures and on the perfect cell, with the atoms held. Those are the states that were stable in r²SCAN or might become so, and the hybrid hasn't tested any other charge. The valence-band top is the perfect cell's highest level, moved by r²SCAN's step from its k-point to the true top, and the gap of 2.7 eV is HSE06's by our DFT code.", "As the Fermi level rises through the gap, the defect's charge goes from +2 to 0, then −1. (+2/0) lies 0.96 eV above the valence-band top and 1.75 eV below the conduction-band bottom. It takes more than one electron at once (negative U), and there the charge +1 lies 0.93 eV higher. (0/−1) lies 2.21 eV above the valence-band top and 0.49 eV below the conduction-band bottom.", "Counting from the valence-band top, the study from r²SCAN's energies, in the same gap, has (+2/0) at 0.80 eV; (0/−1) at 2.16 eV; (−1/−2) at 2.70 eV.", "At a charge of +2, its nearest Al (at first 2.26 Å away) moves about 0.85 Å outwards, its nearest Ga (at first 2.28 Å away) moves about 0.8 Å outwards, and its 2 nearest Ag (at first 2.56 Å away) move about 0.65 Å outwards. At a charge of 0, one Ag atom nearby moves 1.2 Å towards the site, and then has 2 S at 2.66 to 2.82 Å, 1 Ag at 2.68 Å, 1 Ga at 2.81 Å and 1 Al at 2.94 Å, while one other Ag atom moves 1.1 Å towards the site. At a charge of −1, with one unpaired electron and 42% of the atoms' spin on one Ga and one Al, one Ag atom nearby moves 1.3 Å towards the site, and then has 2 S at 2.66 to 2.90 Å, 2 Ag at 2.67 to 3.18 Å, 1 Al at 2.72 Å and 1 Ga at 2.85 Å, while one other Ag atom moves 1.2 Å towards the site.", "HSE06 often makes so wide a gap too narrow, by a few tenths of an eV or, in the widest, by over 2 eV, so levels may lie further from one edge or both than is given, and one just inside the true gap may be missed."]}, "run_times": {"this_property": ["Our DFT code, r²SCAN single point (8 atoms, 4×4×4 k-mesh): 5 s on 4 vCPUs (Intel Xeon 6975P-C).", "Our DFT code, HSE06 single point with band energies (8 atoms, 4×4×4 k-mesh, bands at 2 k-points): 46 s on 16 vCPUs (AMD EPYC).", "Our DFT code, r²SCAN single point with band energies (8 atoms, 5×5×5 k-mesh, bands at 4 k-points): 10 s on 4 vCPUs (AMD EPYC).", "Our DFT code, r²SCAN DFPT Γ-point phonons, permittivity and Born charges with their ground state (8 atoms, 5×5×5 k-mesh, further k-points of its own for the field's response): 37 s on 16 vCPUs (AMD EPYC).", "pydefect, finite-size charge corrections, 18 runs: 2 to 4 s each on 4 vCPUs, summing to 40 s.", "Its runs, timed or not, include those on the perfect crystal, and the semilocal search for the defect's structures."]}}